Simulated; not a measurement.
{"material": "amorphous Hf₃₈Zr₂₄Ta₂₁Nb₁₇ oxide", "nominal_atomic_percent": {"Hf": 11.91, "Nb": 5.33, "O": 68.65, "Ta": 6.58, "Zr": 7.52}, "how_its_cells_were_made": "The learned potential PET-MAD-S 1.6 cooled 6 melts of about 100 atoms (starting temperature 3900 to 4400 K) at 85 to 97 K/ps, with its pressure corrected to DFT's, to 45% of their starting temperature, and then to 300 K in a few ps. VASP, in r²SCAN+rVV10 without spin, then relaxed each glass's atoms and volume at 0 K. Springs kept the hot anions from pairing. So fast a quench leaves more disorder than a real glass has, and the composition may really crystallise or unmix.", "cell": "Number 6 of 6. One cell's values scatter about the glass's.", "atoms_in_the_cell": {"Hf": 12, "Nb": 5, "O": 68, "Ta": 7, "Zr": 7}, "structure": {"method": "A learned potential's quench, last relaxed in r²SCAN+rVV10 by our DFT code.", "cubic_cell_side_angstrom": 10.752, "positions_angstrom": {"Hf": [[8.9, 6.34, 8.58], [3.04, 5.6, 7.99], [6.03, 6.71, 7.25], [1.14, 2.7, 2.3], [6.17, 0.12, 7.01], [7.1, 7.1, 3.44], [1.27, 6.29, 10.75], [10.4, 1.06, 7.14], [9.09, 3.15, 4.08], [8.28, 3.45, 7.42], [4.25, 1.22, 4.31], [2.21, 2.95, 10.01]], "Nb": [[4.62, 2.95, 7.28], [9.42, 3.44, 0.25], [5.36, 0.54, 10.16], [0.09, 5.95, 5.79], [5.71, 6.57, 10.72]], "O": [[4.52, 3.05, 5.33], [3.17, 10.31, 4.86], [8.05, 10.56, 6.67], [10.32, 7.49, 7.17], [1.95, 10.28, 9.46], [1.4, 1.41, 0.69], [7.53, 2.23, 2.83], [8.39, 7.14, 1.97], [1.72, 5.4, 6.31], [4.88, 6.16, 9.04], [2.56, 6.31, 1.77], [6.9, 4.94, 3.19], [7.84, 4.27, 0.86], [6.27, 8.99, 3.28], [3.07, 7.71, 4.4], [2.67, 4.97, 9.96], [9.68, 5.07, 7.11], [1.53, 1.08, 6.28], [6.23, 0.71, 4.93], [3.95, 7.1, 6.93], [3.95, 10.55, 0.43], [4.25, 1.15, 6.59], [8.3, 9.01, 10.61], [4.66, 10.44, 8.53], [5.42, 9.08, 6.28], [9.11, 1.63, 0.32], [9.06, 4.31, 9.35], [6.45, 10.47, 0.97], [1.09, 1.82, 8.64], [0.54, 4.07, 0.15], [7.38, 6.5, 10.12], [9.96, 3.53, 2.18], [5.21, 8.41, 10.6], [2.24, 9.24, 7.17], [5.53, 7.21, 1.92], [9.04, 1.8, 8.44], [4.29, 5.49, 3.92], [10.39, 10.28, 5.59], [1.92, 8.18, 10.64], [5.14, 4.87, 0.99], [2.95, 3.27, 1.2], [0.99, 9.58, 2.83], [8.43, 7.88, 4.74], [1.94, 4.23, 3.34], [6.38, 2.37, 7.69], [4.97, 0.27, 2.76], [7.25, 5.23, 7.8], [10.11, 10.03, 8.28], [4.98, 4.78, 6.79], [10.63, 1.73, 3.73], [3.18, 8.89, 2.09], [0.56, 7.34, 4.47], [10.64, 9.78, 0.18], [1.62, 6.76, 8.66], [2.42, 1.51, 3.4], [3.92, 1.88, 9.31], [4.96, 3.21, 3.04], [0.26, 7.3, 1.7], [7.71, 7.8, 7.64], [2.93, 3.55, 7.92], [8.79, 9.91, 2.49], [7.41, 3.66, 5.42], [6.31, 6.34, 5.28], [10.24, 7.08, 9.95], [5.93, 2.23, 0.3], [10.03, 4.84, 4.53], [6.98, 0.15, 9.13], [9.54, 2.49, 6.01]], "Ta": [[3.47, 4.72, 2.41], [6.36, 3.43, 1.65], [1.67, 7.77, 2.99], [9.38, 8.58, 1.3], [5.74, 4.51, 4.73], [5.03, 9.15, 1.67], [3.58, 8.68, 5.9]], "Zr": [[1.11, 0.24, 4.43], [7.05, 0.17, 3.05], [0.86, 8.63, 8.89], [9.03, 8.88, 6.27], [8.92, 0.05, 9.81], [2.69, 0.54, 7.95], [1.9, 10.16, 0.76]]}}, "density": {"method": "The volume that VASP's r²SCAN+rVV10 gave after the learned potential's quench.", "known_error": "It was 4% from the measured density (root mean square) in 45 oxide glasses and dense films.", "g_per_cm3": 7.48}, "thermal_conductivity": {"method": "Calculated by the harmonic theory of Allen and Feldman, in r²SCAN+rVV10 without spin, by our plane-wave PAW DFT code. That relaxed the cell's atoms again at its volume, to 0.003 eV/Å, and found its force constants by perturbation theory, at 500 eV and Γ. They were interpolated to 4×4×4 wavevectors, with the long-ranged forces of the Born charges. A mode's diffusivity sums its couplings to the others by the heat flux, and we gave that sum's delta function a Gaussian's standard deviation of 1.1 meV, which is four spacings of the lower half of the modes. The modes have Bose–Einstein statistics, and the structure is frozen at every temperature. Anharmonicity, the long free paths of sound waves, any electrons' heat and a film's interfaces are left out.", "known_error": "It usually reads low, and it failed its check on films. For about 55 bulk oxide glasses at room temperature, it gave a median 0.8 of the measured value, and 0.65 to 1.1 for eight in ten. About a quarter of those were measured as diffusivities, which we multiplied by our own heat capacities. For 19 oxide and nitride films the median was 0.8 too, but that range was 0.5 to 1.6, and it predicted the changes between one laboratory's films no better than assuming none. In–Zn and In–Ga–Zn oxides read 0.45 to 0.75, and no oxide of Hf or Zr could be checked. Other temperatures are nearly unchecked, and the cold values can be much lower still, as Si₃N₄'s was at 100 K.", "at_300_k_w_per_m_k": 0.837, "along_x_y_and_z_at_300_k_w_per_m_k": [0.797, 0.826, 0.89], "by_temperature_w_per_m_k": {"100 K": 0.401, "150 K": 0.564, "200 K": 0.686, "250 K": 0.774, "300 K": 0.837, "400 K": 0.918, "500 K": 0.963, "600 K": 0.99}}, "dielectric_response": {"method": "Perturbation theory in r²SCAN+rVV10 by our DFT code, on a shifted 2×2×2 mesh, with the ions' part from the harmonic modes at Γ. One soft mode can dominate that part in a cell.", "known_error": "These weren't themselves checked against measurements. In 356 oxide cells both constants were a median 2% above those of a method in VASP, whose static constant erred by about 25% against measured oxides. That one was 1.6 to 1.8 times too high for five of nine films with much La or Zr, and only 0.4 to 0.6 of the four highest measured constants, those of Nb₂O₅, SrTa₂O₆, LaLuO₃ and a bismuth borate.", "electronic_dielectric_constant": 4.65, "static_dielectric_constant": 21.1, "mean_born_charges_e": {"Hf": 5.29, "Nb": 5.84, "O": -2.54, "Ta": 6.1, "Zr": 5.31}}, "run_times": ["r²SCAN+rVV10 relaxation, perturbation theory with a field and Allen–Feldman sums in our DFT code (99 atoms): 600 s on 16 vCPUs (AMD EPYC)."]}